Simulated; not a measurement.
{"formula": "CoNi9Rh2", "space_group": "P4/mmm", "property": "relaxed structure and formation energy", "method": {"name": "r²SCAN", "program": "dft", "known_error": "On magnetic metals in our tests, it missed measured formation enthalpies by 0.08 eV per atom and volumes by 2% on average. Its competing phases and elements may have used any of our builds. Put on one zero, their energies agreed within 0.13 meV per atom in nine of ten, but about one magnetic run in fifty ended in another state."}, "notes": ["A learned potential took the relaxation's first steps, and DFT finished it. No distortion of lower symmetry was looked for, except any that an order of spins or orbitals brings, so the crystal may be unstable against one.", "The hull is built from a list of measured and predicted phases of these elements, in the same method. Most of those were relaxed by a learned potential and then loosely by DFT, which in a few left the potential's cell as it was.", "In our tests the cohesive energies of 22 transition metals missed by 0.4 eV per atom on average, and a compound carries its elements' errors in proportion.", "The states at the Fermi level are averaged over about 0.1 eV.", "A label such as Ni1 counts that element's sites, in the structure's order.", "The formation energy is relative to ferromagnetic fcc Co (lower in r²SCAN than its usual form), ferromagnetic fcc Ni and fcc Rh.", "Our list of phases has no other structure of this formula, so none was compared.", "r²SCAN puts the magnetic metals Cr, Fe and Co too low in energy beside many of their compounds, so one that has been made can seem unstable, most of all where that element is among its competing phases. In our tests, the formation energies of CoSb, Co₂P, Zr₂Co, HfCo₂, FeGe, FeSi and Cr₃Si lay about 0.1 to 0.2 eV per atom above measured ones, but those of Pt's alloys with Cr or Fe (CrPt₃, FePt, FePt₃ and Fe₃Pt) lay about as far below.", "The calculation leaves out spin–orbit coupling, which is strong on Rh, and can change or remove the moments, and with them the order and any gap.", "r²SCAN can give a metal moments that are too large, or that the real one lacks, and can choose the wrong order."], "values": {"formation_energy_eV_per_atom": 0.012, "energy_above_hull_meV_per_atom": 18, "cohesive_energy_eV_per_atom": 4.78, "band_gap_eV": 0.0, "states_at_fermi_level_per_eV_per_atom": 1.01, "unenhanced_sommerfeld_coefficient_mJ_per_K2_per_mol_of_atoms": 2.39, "density_g_per_cm3": 9.76, "volume_Å3_per_atom": 11.24, "magnetic_order": "ferromagnetic", "kind_of_order_is_decided_in_this_method": true, "net_moment_μB_per_formula_unit": 11.02, "dimensions_of_bonding": 3, "is_polar": false, "nearest_neighbours_Å": {"Co–Ni": 2.45, "Ni–Ni": 2.45, "Ni–Rh": 2.53}, "neighbours": {"Co": "12 Ni (8 at 2.45 and 4 at 2.53 Å) [cuboctahedron]", "Ni1": "8 Ni at 2.45 Å and 4 Co at 2.53 Å [cuboctahedron]", "Ni2": "8 Ni at 2.53 Å and 4 Rh at 2.54 Å [cuboctahedron]", "Ni3": "8 Ni (4 at 2.53 and 4 at 2.55 Å) and 4 Rh at 2.53 Å [cuboctahedron]", "Ni4": "2 Co at 2.45 Å, 8 Ni (2 at 2.45, 4 at 2.53 and 2 at 2.55 Å) and 2 Rh at 2.54 Å [cuboctahedron]", "Rh": "12 Ni (4 at 2.53 and 8 at 2.54 Å) [cuboctahedron]"}, "shortest_distances_of_other_pairs_Å": {"Co–Rh": 3.47, "Co–Co": 3.57, "Rh–Rh": 3.57}, "lowest_mixture_of_other_formulas": [{"formula": "Ni4Rh", "space_group": "I4/m", "share_of_atoms": 0.615, "formation_energy_eV_per_atom": -0.002, "structure_is_from": "Alexandria"}, {"formula": "CoNi8", "space_group": "I4/mmm", "share_of_atoms": 0.291, "formation_energy_eV_per_atom": -0.007, "structure_is_from": "Alexandria"}, {"formula": "Co7Rh6", "space_group": "R-3m", "share_of_atoms": 0.095, "formation_energy_eV_per_atom": -0.029, "structure_is_from": "our own calculations"}], "energy_above_that_mixture_meV_per_atom": 18}, "structure": {"cell": {"a": 3.573, "c": 10.566}, "sites": [["Co", "1a", 0, 0, 0], ["Ni", "1c", 0.5, 0.5, 0], ["Ni", "2e", 0, 0.5, 0.5], ["Ni", "2h", 0.5, 0.5, 0.331], ["Ni", "4i", 0, 0.5, 0.1585], ["Rh", "2g", 0, 0, 0.3288]], "relaxed_in": "r²SCAN", "before_relaxation": {"source": "a calculated one from the Alexandria database", "space_group": "P4/mmm", "cell": {"a": 3.592, "c": 10.765}, "sites": [["Co", "1a", 0, 0, 0], ["Ni", "1c", 0.5, 0.5, 0], ["Ni", "2e", 0, 0.5, 0.5], ["Ni", "2h", 0.5, 0.5, 0.329], ["Ni", "4i", 0, 0.5, 0.1588], ["Rh", "2g", 0, 0, 0.3304]]}}, "run_times": {"relaxation_and_ground_state": ["The learned potential PET-OMat, first guess at the structure, which DFT may not use (12 atoms): 8 s on 4 vCPUs (Intel Xeon).", "r²SCAN single point, 26 runs (12 atoms): from 23 s (256 k-points, light settings) to 47 s (256 k-points, spin-polarised, light settings) on 4 vCPUs (Intel Xeon), summing to 17 min.", "r²SCAN single point, 16 runs (spin-polarised): from 12 s (12 atoms, 726 k-points) to 1.9 min (24 atoms, 128 k-points, light settings) on 16 vCPUs, summing to 9.7 min.", "r²SCAN relaxation, 2 runs (12 atoms, 288 k-points, spin-polarised, 5 steps): 8 to 13 s each on 16 vCPUs (AMD EPYC).", "r²SCAN single point, 2 runs (12 atoms, 256 k-points, spin-polarised, light settings): 72 to 98 s each on 16 vCPUs (AMD EPYC).", "r²SCAN single point, with its SCF unconverged (12 atoms, 256 k-points, spin-polarised, light settings): 5.1 min on 4 vCPUs (Intel Xeon).", "r²SCAN single point with band energies (12 atoms, 726 k-points, bands at 164 k-points, spin-polarised): 23 s on 16 vCPUs (AMD EPYC).", "Together these used 5.0 vCPU-hours."]}}